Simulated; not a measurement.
{"formula": "Ag2TcF8", "space_group": "C2/m", "property": "magnetic ordering temperature, exchange couplings and magnons", "method": {"name": "r²SCAN linear response, with a classical Monte Carlo", "program": "The DFT code and UppASD 6.0.2"}, "notes": ["These values belong to the calculated collinear order, which may well not be the real one, and another order would have others.", "The spins are turned slightly, with all the electrons free to relax, and the energy is mapped on E = −Σ J e·e over pairs of unit vectors, so a positive J favours parallel spins.", "The Curie–Weiss temperature is much rougher than an ordering temperature, and can have the wrong sign where couplings compete.", "A coupling's neighbours are the number of such pairs that an atom of its first site has, on average.", "An element's sites are numbered as they come in the structure.", "The remaining notes are on the crystal's structure and ground state.", "Without a U, r²SCAN+rVV10 can turn an insulating oxide or halide with moments into a metal.", "r²SCAN+rVV10 can give a metal moments that are too large, or that the real one lacks, and can choose the wrong order."], "caution": "Some of these results are doubtful; see the notes after them.", "structure": {"cell": {"a": 9.232, "b": 7.497, "c": 4.464, "beta": 98.26}, "sites": [["Ag", "4i", 0.3631, 0, 0.7198], ["Tc", "2a", 0, 0, 0], ["F", "4i", 0.1256, 0, 0.6938], ["F", "4i", 0.3998, 0, 0.2331], ["F", "8j", 0.122, 0.178, 0.1958]], "relaxed_in": "r²SCAN+rVV10", "starting_structure": "a calculated one from the Alexandria database"}, "values": {"curie_temperature_K": 155, "mean_field_temperature_K": 246, "curie_weiss_temperature_K": -70, "model_keeps_the_order": true, "magnon_bandwidth_meV": 378, "spin_wave_stiffness_meV_Å2": 557, "exchange_stiffness_pJ_per_m": 1.5, "mean_spins_with_what_they_induce_μB": {"Ag": 0.6, "Tc": 2.21}, "chief_couplings": [{"pair": "Ag–Ag", "distance_Å": 3.29, "neighbours": 1, "spins": "parallel", "J_meV": 7.5}, {"pair": "Ag–Ag", "distance_Å": 3.41, "neighbours": 1, "spins": "parallel", "J_meV": 14.4}, {"pair": "Ag–Ag", "distance_Å": 4.46, "neighbours": 2, "spins": "parallel", "J_meV": 15.6}, {"pair": "Ag–Ag", "distance_Å": 7.23, "neighbours": 1, "spins": "parallel", "J_meV": -4.9}, {"pair": "Ag–Tc", "distance_Å": 3.74, "neighbours": 1, "spins": "opposed", "J_meV": -15.8}, {"pair": "Ag–Tc", "distance_Å": 4.09, "neighbours": 2, "spins": "opposed", "J_meV": -3.4}]}, "ground_state": {"method": "r²SCAN+rVV10", "program": "dft", "energy_above_hull_meV_per_atom": 40, "magnetic_order": "ferrimagnetic"}, "notes_on_the_results": {"notes": ["An oxide or a halide without a gap is often a false metal, whose couplings can be far from the real crystal's.", "In this calculation it is a metal. The moment on F2 (0.18 μB) counts as induced, and not as a spin. Induced moments are by Hirshfeld's partitioning. Divalent silver is like divalent copper, for which KCuF₃ came out over four times too warm, and it has hardly been tested here.", "All of one atom's couplings add up to: Ag +69.3, Tc +49.3 meV. In such a sum each counts as positive where it favours this order. The model fades them out between 12 and 24 Å, and each sum is of the faded ones, though the chief couplings are given whole. In the model, parallel spins lie 33 meV per spin above this order, with the structure held.", "In the model this order is stable against every small turn, so no spiral, canting or other order lies lower.", "Pairs with the small moments of Ag carry 98% of the couplings. Such moments change their size as they turn, which the model leaves out, so the temperatures are rough. In a ferrimagnet the Curie–Weiss temperature describes only the susceptibility far above the transition, and says little about the transition itself.", "The magnons are from linear spin-wave theory without anisotropy. Their stiffness is the geometric mean of three principal values that run from 280 to 1300 meV Å². The higher magnons would be broadened by the electrons' spin flips.", "The response is on a k-mesh of 686 points, with a smearing of 0.1 eV.", "A metal's distant couplings converge slowly. In our test on 142 metals of up to 16 atoms, by the force theorem, a k-mesh 1.5 times as fine, with the couplings faded out by 36 Å, changed the mean-field temperature by a median 1%. It changed those stiffnesses and magnon speeds that we would give as values by a median 3%, and one in ten by over 14%, and it reversed the order's stability against small turns in 9 of the metals."]}, "run_times": {"this_property": ["r²SCAN single point (11 atoms, 108 k-points, spin-polarised, light settings): 19 s on 4 vCPUs (Intel Xeon).", "r²SCAN single point with exchange couplings (11 atoms, 686 k-points, spin-polarised): 6.1 min on 16 vCPUs (Intel Xeon).", "UppASD, classical Heisenberg Monte Carlo temperature scan with the model's ground state and spin waves (3 spins and 1,709 couplings per cell, supercells of some thousands of spins): 3.2 min on 2 vCPUs (AMD EPYC).", "Together these used 1.8 vCPU-hours."]}}